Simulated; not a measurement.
{"formula": "HgCd2S3", "space_group": "Cmc2_1", "property": "self-trapping of a carrier as a small polaron", "of": {"carrier": "electron"}, "method": {"name": "r²SCAN+rVV10 supercell at one k-point, searched from several distortions in PBEsol, with the carrier's self-interaction avoided by taking its energy from an orbital of the distorted, neutral cell and its forces from a run with a twentieth of it", "program": "VASP 6.6.1, with our DFT code for the permittivities", "known_error": "In 34 cases in oxides and halides, of which only three were free holes, it agreed with measurement on whether a carrier traps itself."}, "notes": ["A starting distortion around a single atom was calculated for Hg and Cd, and for no other element.", "The values leave out spin–orbit coupling.", "The remaining notes are on the crystal's structure and ground state.", "Without spin–orbit coupling, a narrow gap in r²SCAN+rVV10 of a compound of Sb, Te, Hg or Tl can be too wide as well as too narrow."], "structure": {"cell": {"a": 12.447, "b": 7.189, "c": 6.767}, "sites": [["Hg", "4a", 0, 0.1678, 0], ["Cd", "8b", 0.1669, 0.3331, 0.4997], ["S", "4a", 0, 0.1683, 0.6216], ["S", "8b", 0.1679, 0.3351, 0.125]], "relaxed_in": "r²SCAN+rVV10", "starting_structure": "a calculated one from the Alexandria database"}, "values": {"trapping_energy_eV": 0.0}, "ground_state": {"method": "r²SCAN+rVV10", "program": "our DFT code", "energy_above_hull_meV_per_atom": 17, "magnetic_order": "none"}, "notes_on_the_results": {"notes": ["The supercell has 48 atoms, and its images lie 9.9 Å apart. In that cell, at one mean-value k-point, away from Γ, VASP relaxed three starting distortions with PBEsol, in which none bound the electron, and then the likeliest of them with r²SCAN+rVV10. In r²SCAN+rVV10, at that k-point, the undistorted cell's lowest empty orbital is 58% on S, 23% on Hg and 19% on Cd, counting only what lies within spheres about the atoms, which would miss much of it if it is s-like.", "No self-trapped electron was found. From the likeliest starting structure it spread too far to count as localised in both functionals, even when the forces that it exerts on the atoms were artificially increased. So the trapping energy is given as 0. A large polaron, wider than the cell, isn't ruled out."]}, "run_times": {"this_property": ["Our DFT code, r²SCAN single point, 2 runs (12 atoms): 9 s (36 k-points) and 24 s (128 k-points) on 4 vCPUs (AMD EPYC).", "Our DFT code, r²SCAN single point with band energies, 2 runs (12 atoms, 36 k-points): 11 s (bands at 4 k-points) and 29 s (bands at 55 k-points) on 4 vCPUs (AMD EPYC).", "Our DFT code, r²SCAN DFPT Γ-point phonons, permittivity and Born charges with their ground state (12 atoms, 96 k-points, 336-point k-mesh for the density and further k-points of its own for the field's response): 4.8 min on 16 vCPUs (Intel Xeon).", "pydefect, finite-size charge corrections: 2 s on 4 vCPUs (Intel Xeon)."]}}